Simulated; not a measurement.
{"property": "core-level binding energies and their shifts (XPS)", "surface": "bare Ru(0001)", "species": "GaCl3 (gallium trichloride), after a reaction on the surface. It is split into ClGa (bonded to the surface's Ru) and 2 × Cl (bonded to the surface's Ru). Within the adsorbate 2 Ga–Cl bonds opened.", "structure_from": "r²SCAN+rVV10 in our DFT code relaxed it, after a search with a learned potential. That search was for the whole adsorbate and met this product on the way, so other products may lie lower, and the barrier to it wasn't calculated. In that functional it lies at -4.46 eV from the clean slab and the free adsorbate.", "series": ["Core levels of the products of the adsorption of compounds of Ga on bare Ru(0001), changing the ligands", "Core levels of the products of the adsorption of the compounds MCl3 on bare Ru(0001), changing the central atom M", "Core levels of the products of the adsorption of GaCl3 on the close-packed faces of bare metals, changing the metal", "Core levels of the products of the adsorption of GaCl3 on the metals, nitrides and oxides that meet in selective deposition, changing the surface", "Core levels of the products of the adsorption of GaCl3 on Ru(0001), changing how the surface is ended"], "slab": "The slab was cut from the bulk crystal, with 4 atomic layers. The lowest 2 are held at the bulk's places. Here its cell has 64 Ru, Ga and 3 Cl in all, on 1.01 nm², which makes 0.99 of the added species per nm².", "definition": "A binding energy is the energy that takes one electron out of that atom's core shell, with the other electrons relaxed and the nuclei held, as in the main line of an X-ray photoelectron spectrum (XPS). It counts from the Fermi level. For a shift from a gas, the clean face's work function is added. A shift is this line less the other, so that a positive one is a higher binding energy. Its initial-state part is the change in the depth of the shell's Kohn–Sham level without a hole, and its final-state part is the rest, which is negative where the hole is better screened. Satellites, multiplets and vibrations are left out.", "method": "Plane-wave PAW DFT in VASP 6.6.1, in r²SCAN, RPBE and PBEsol, all on that one structure, with a cutoff of 450 eV, real-space projectors, Gaussian smearing of 0.15 eV, a shifted 3×3 mesh, and the Coulomb kernel cut off across the vacuum. The PAW files are Ru, Ga_d and Cl_GW. Each energy is the difference of two self-consistent total energies, with and without the hole (ΔSCF). The hole is spherical and has no spin, and the rest of the core is frozen. The runs have no spin. The electron goes to the Fermi level. Our own classical correction, for a charge and its mirror image with the calculated dipole, takes out the repulsion of the hole's periodic images. Charges are Bader's, from critic2, and count the hole's own. They're only a rough guide to a shift, since a hole makes its atom's basin swell, and the border between two atoms of one element moves easily. So a species' gain of Bader electrons overstates what the hole draws from the slab, most of all where its atom is bonded to the surface. A bond here is a distance within about 0.4 Å of the sum of two covalent radii.", "scale": "The calculation gives only differences, so each functional is made to match one measured line of each element, which no shift depends on: Ga 2p3/2 at 1116.4 eV from the Fermi level in gallium (as given by the X-Ray Data Booklet); Cl 2p3/2 at 207.39 eV in HCl gas (as given by Beach, 1985); Ru 3d5/2 at 280 eV from the Fermi level in ruthenium (as given by the X-Ray Data Booklet).", "known_errors": "Our lab check was on faces of metals, clean and with atoms or small molecules. r²SCAN missed 19 measured shifts of the substrate's own top atoms by 0.07 eV on average, or 20% of their mean size (RPBE by 0.06 eV and PBEsol by 0.06 eV), and by 0.1 at most, and had the right sign in 15 of the 15 of 0.2 eV or more. It missed 34 binding energies by 0.20 eV on average, or 0.05% (RPBE by 0.26 eV and PBEsol by 0.27 eV), and by 0.7 at most. In a change of those from one species or surface to another it missed by 0.29 eV, or 23% of the changes' mean size. That met our own marks. It had no case like this one, with such a species on this sort of substrate, so these values' errors may be larger. The scale of Ga is set in a metallic crystal, and carries over to other materials less well. On such scales r²SCAN's binding energies of gases were off from measurements by -0.1 to +0.1 eV for Sn, -1.2 to -0.3 eV for Ti, -1.1 to -0.3 eV for Cr, +0.3 to +0.4 eV for Fe and +0.2 to +0.9 eV for Co (at most 0.3%), and no other element was tested. A distance between such a line and another element's has that error too, and shifts between like compounds should be surer. On the molecules by which we chose the PAW files, r²SCAN's shifts differed on average from those of all-electron PySCF, whose whole core relaxes, by 0.04 eV for Ga (2%; 4 molecules; 0.29 eV in the final-state part alone), 0.09 eV for Cl (3%; 7 molecules; 0.03 eV in the final-state part alone) and 0.34 eV for Ru (5%; 3 molecules; 0.07 eV in the final-state part alone). In tests on Al, Cu or Ru, a line moved by 0.02 eV on average and 0.07 at most with the holes twice as far apart, at the same coverage (6 holes, in PBEsol); by 0.01 eV on average and 0.02 at most with a finer k-mesh (6 holes, in PBEsol); by 0.04 eV on average and 0.14 at most with a cutoff of 600 eV and exact projectors (6 holes, in r²SCAN). At the top of a tall species the holes' distance moved one by 0.11 eV. No thicker slab of a metal was tested. No shift of a surface species from a free molecule was checked against measurements, and such a one also has the error of the face's vacuum level. The lines are for this coverage, and include the field of the species in the other cells. In three PBEsol tests outside metals, a quarter of the coverage moved a line by 0.14 to 0.37 eV, or 14 to 27% of the species' change to the vacuum level. A line also depends on its structure: bonds 0.02 Å shorter moved one molecule's Hf 4f by 0.22 eV.", "substrate": {"about": "Its own lines are of a hole in a supercell of 96 atoms of the bulk crystal, at the slab's calculated lattice. The scales' crystals have lattices of their own, so even a pure metal's line can differ a little from the one that sets its scale.", "binding_energy_eV": {"Ru 3d5/2": {"r²SCAN": 279.99, "RPBE": 280.0, "PBEsol": 279.99}}, "clean_face's_work_function_eV": {"r²SCAN": 5.05, "RPBE": 4.87, "PBEsol": 5.17}, "work_function_with_the_species_in_r²SCAN_eV": 5.39}, "lines": [{"line": "Ga 2p3/2", "atom": "Ga1", "which_is": "Ga in ClGa, bonded to Cl, and to 3 Ru of the surface", "atoms_like_it_with_itself": 1, "bond_lengths_ang": {"Cl": [2.12], "surface Ru": [2.53, 2.53, 2.57]}, "height_over_the_clean_face's_outermost_heavy_atom_ang": 2.0, "binding_energy_eV": {"r²SCAN": 1116.38, "RPBE": 1116.39, "PBEsol": 1116.38}, "in_r²SCAN": {"bader_charge_without_and_with_the_hole_e": [0.71, 0.61], "species'_gain_of_bader_electrons_with_the_hole": 1.07, "correction_for_the_hole's_images_already_included_eV": 0.0}}, {"line": "Cl 2p3/2", "atom": "Cl2", "which_is": "Cl, bonded to 3 Ru of the surface", "atoms_like_it_with_itself": 2, "bond_lengths_ang": {"surface Ru": [2.47, 2.47, 2.47]}, "height_over_the_clean_face's_outermost_heavy_atom_ang": 1.9, "binding_energy_eV": {"r²SCAN": 198.82, "RPBE": 198.91, "PBEsol": 198.96}, "in_r²SCAN": {"bader_charge_without_and_with_the_hole_e": [-0.46, -0.02], "species'_gain_of_bader_electrons_with_the_hole": 0.61, "correction_for_the_hole's_images_already_included_eV": -0.01}}, {"line": "Cl 2p3/2", "atom": "Cl3", "which_is": "Cl in ClGa, bonded to Ga", "atoms_like_it_with_itself": 1, "bond_lengths_ang": {"Ga": [2.12]}, "height_over_the_clean_face's_outermost_heavy_atom_ang": 4.1, "doubt": "The hole draws much of an electron from the slab, although it lies over 4 Å above the surface. That state may be weak in a spectrum, whose main line would then lie higher.", "binding_energy_eV": {"r²SCAN": 198.25, "RPBE": 198.36, "PBEsol": 198.31}, "in_r²SCAN": {"bader_charge_without_and_with_the_hole_e": [-0.55, 0.05], "species'_gain_of_bader_electrons_with_the_hole": 0.82, "correction_for_the_hole's_images_already_included_eV": -0.13}}, {"line": "Ru 3d5/2", "atom": "Ru4", "which_is": "surface Ru bonded to 9 Ru, and to Cl of the species", "atoms_like_it_with_itself": 6, "bond_lengths_ang": {"Ru": "2.58 to 2.73", "species Cl": [2.47]}, "height_over_the_clean_face's_outermost_heavy_atom_ang": 0.0, "binding_energy_eV": {"r²SCAN": 279.74, "RPBE": 279.76, "PBEsol": 279.78}, "shifts": [{"from": "the substrate's own line", "eV": {"r²SCAN": -0.25, "RPBE": -0.24, "PBEsol": -0.22}, "initial-state_part_in_r²SCAN_eV": -0.2, "final-state_part_in_r²SCAN_eV": -0.05}], "in_r²SCAN": {"bader_charge_without_and_with_the_hole_e": [0.08, -0.2], "range_of_the_like_atoms'_initial-state_shifts_from_this_one_eV": [-0.04, 0.02], "correction_for_the_hole's_images_already_included_eV": 0.0}}, {"line": "Ru 3d5/2", "atom": "Ru5", "which_is": "surface Ru bonded to 9 Ru, and to Ga of the species", "atoms_like_it_with_itself": 3, "bond_lengths_ang": {"Ru": "2.58 to 2.77", "species Ga": [2.53]}, "height_over_the_clean_face's_outermost_heavy_atom_ang": 0.0, "binding_energy_eV": {"r²SCAN": 279.6, "RPBE": 279.61, "PBEsol": 279.62}, "shifts": [{"from": "the substrate's own line", "eV": {"r²SCAN": -0.39, "RPBE": -0.38, "PBEsol": -0.37}, "initial-state_part_in_r²SCAN_eV": -0.35, "final-state_part_in_r²SCAN_eV": -0.04}], "in_r²SCAN": {"bader_charge_without_and_with_the_hole_e": [-0.15, -0.42], "range_of_the_like_atoms'_initial-state_shifts_from_this_one_eV": [-0.06, 0.01], "correction_for_the_hole's_images_already_included_eV": 0.0}}], "agreement_of_the_functionals": {"shifts_whose_sign_they_agree_on": 2, "shifts_whose_sign_they_disagree_on": 0, "their_mean_span": "0.03 eV, or 9% of the shifts' mean size"}, "clean_face's_top_atoms'_binding_energies_in_r²SCAN_eV": ["Ru bonded to 9 Ru, 0.0 Å deep: 279.65", "Ru bonded to 12 Ru, 2.0 Å deep: 280.16"], "structure": {"about": "In Å, with z along the outward normal. The atoms with lines are numbered, and the rest of the species and the slab's nearest atoms follow.", "cell_ang": [[10.788, 0.0, 0.0], [-5.394, 9.343, 0.0], [0.0, 0.0, 21.0]], "atoms": ["Ga1 0.00 0.00 0.00", "Cl2 4.05 -2.41 -0.07", "Cl3 0.03 -0.06 2.12", "Ru4 4.06 -3.97 -1.99", "Ru5 -1.38 0.72 -1.99", "Cl 0.01 -4.75 -0.07", "Ru 1.33 -3.98 -2.01", "Ru 2.71 -1.63 -2.00", "Ru 5.40 -1.63 -1.99", "Ru 0.00 -6.31 -1.99", "Ru -1.35 -3.97 -1.99", "Ru 1.38 0.73 -2.00", "Ru -0.01 -1.62 -1.99", "Ru 2.71 -3.19 -4.05", "Ru 4.05 -5.53 -4.05", "Ru 5.41 -3.20 -4.05", "Ru -2.70 1.48 -4.07", "Ru 0.01 1.48 -4.06", "Ru -1.34 -0.87 -4.06", "Ru -2.66 3.01 -2.01", "Ru -4.02 0.70 -2.01", "Ru -2.68 -1.62 -2.01", "Ru 0.01 3.02 -2.00", "Ru 6.76 -3.99 -2.01"]}, "run_times": ["the ground state of a slab in VASP, in PBEsol and then RPBE and then r²SCAN (68 atoms): 1,450 s on 16 vCPUs (Intel Xeon).", "a core hole of a slab in VASP, in PBEsol and then RPBE and then r²SCAN, 5 runs (68 atoms): 1,425 to 2,907 s each on 16 vCPUs (AMD EPYC, Intel Xeon)."]}